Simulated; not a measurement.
{"formula": "Sr3Ga3TaSi2O14", "space_group": "P321", "property": "relaxed structure and ground state", "method": {"name": "RPBE", "program": "dft", "in_general": "The crystal is relaxed with density functional theory in a plane-wave PAW code, using RPBE, a GGA functional, with spin. DFT starts from a learned potential's guess (PET-MAD or PET-OMat) where that lies near the starting structure, and from the starting structure too where the guess goes far. A few collinear magnetic orders are tried wherever a moment survives, and the relaxation keeps the starting symmetry unless such an order lowers it. All this is at 0 K, for perfectly ordered crystals, without zero-point energy, spin–orbit coupling, a Hubbard U or long-range dispersion forces."}, "values": {"volume_Å3_per_atom": 14.12, "density_g_per_cm3": 4.77, "formation_energy_eV_per_atom": -2.507, "band_gap_eV": 3.8, "least_direct_gap_eV": 3.88, "magnetic_order": "none"}, "structure": {"cell": {"a": 8.514, "c": 5.175}, "sites": [["Sr", "3e", 0.4241, 0, 0], ["Ga", "3f", 0.7426, 0, 0.5], ["Ta", "1a", 0, 0, 0], ["Si", "2d", "1/3", "2/3", 0.5341], ["O", "2d", "1/3", "2/3", 0.222], ["O", "6g", 0.0987, 0.2205, 0.2284], ["O", "6g", 0.1655, 0.6874, 0.6677]], "relaxed_in": "RPBE", "starting_structure": "a measured one from the Crystallography Open Database", "before_relaxation": {"space_group": "P321", "cell": {"a": 8.293, "c": 5.078}, "sites": [["Sr", "3e", 0.4292, 0, 0], ["Ga", "3f", 0.7464, 0, 0.5], ["Ta", "1a", 0, 0, 0], ["Si", "2d", "1/3", "2/3", 0.5341], ["O", "2d", "1/3", "2/3", 0.219], ["O", "6g", 0.0945, 0.2208, 0.2307], ["O", "6g", 0.1675, 0.6933, 0.669]]}}, "measured": ["Measured at an unlisted temperature: a = 8.293 Å and c = 5.078 Å (Takeda et al., Materials Research Bulletin 35, 245, 2000; COD 1526739). The relaxed volume is 7.4% larger. In the measured cell, the relaxed fractional coordinates put every atom within 0.05 Å of its measured place."], "notes_on_the_results": {"notes": ["Relaxed Sr₃Ga₃TaSi₂O₁₄: space group P321, 23 atoms in the primitive cell, 14.12 Å³ per atom, 4.77 g/cm³", "Neighbours: Sr has 8 O at 2.56 to 3.00 Å. Ga has 4 O (2 at 1.86 and 2 at 1.90 Å) [GaO₄ tetrahedron, angles 104 to 127°]. Ta has 6 O at 2.01 Å [TaO₆ octahedron, angles 87 to 95°]. Si has 4 O (1 at 1.61 and 3 at 1.67 Å) [SiO₄ tetrahedron, angles 104 to 114°]. O1 has 1 Si at 1.61 Å and 3 Sr at 2.79 Å. O2 has 1 Ga at 1.86 Å, 1 Ta at 2.01 Å (Ga–O–Ta 122°) and 1 Sr at 2.56 Å. O3 has 1 Si at 1.67 Å, 1 Ga at 1.90 Å (Si–O–Ga 128°) and 2 Sr at 2.61 and 3.00 Å. The shortest Ga–Si distance is 3.22 Å, Ga–Ta 3.39 Å, Sr–Si 3.50 Å, Sr–Ta 3.61 Å, Sr–Ga 3.75 Å and Ga–Ga 3.80 Å.", "Formation energy: −2.507 eV per atom, from fcc Sr (space group Fm-3m, ferromagnetic in RPBE, unlike the real metal), α-Ga (space group Cmce), bcc Ta (space group Im-3m), Si (space group Fd-3m) and O₂ molecules.", "Magnetism: no moments survive from a start with parallel spins.", "Band gap (RPBE): 3.80 eV, indirect, from a point near k = (0, 0, 0.33) to Γ. The least direct gap is 3.88 eV, at Γ. Here k is in the reciprocal axes of the conventional cell."]}, "run_times": {"this_calculation": ["RPBE single point, 2 runs (23 atoms): 22 s (144 k-points) and 33 s (36 k-points, spin-polarised) on 4 vCPUs.", "RPBE relaxation (23 atoms, 36 k-points, 8 steps): 46 s on 4 vCPUs (Intel Xeon).", "RPBE single point with band energies (23 atoms, 36 k-points, bands at 58 k-points): 9 s on 16 vCPUs (AMD EPYC).", "RPBE single point with band energies (23 atoms, 36 k-points, bands at 32 k-points): 21 s on 4 vCPUs (AMD EPYC).", "Together these used 11 vCPU-minutes."]}}